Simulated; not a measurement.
{"material": "amorphous Nb₆₇Hf₃₃ oxide", "family": "optical oxide films and glasses", "design": {"base": "Nb", "second": "Hf", "second_percent": 33, "third": null, "third_percent": 0, "fourth": null, "fourth_percent": 0}, "nominal_atomic_percent": {"Hf": 9.9, "Nb": 20.09, "O": 70.01}, "method": "One cell of this glass, which learned potentials quenched from the melt and DFT then relaxed. One cell's values scatter about the glass's. Springs kept the hot anions from pairing. So fast a quench leaves more disorder than a real glass has, and the composition may really crystallise or unmix. VASP then calculated the cells in r²SCAN+rVV10 at one k-point, without spin. A cell counts as relaxed if no force is over 0.15 eV/Å. A learned potential proposes how the ions follow a strain or a field, and directions in which it slides are pinned. That can leave one cell's modulus a fifth too high. The moduli are Voigt's averages, an upper bound. Neighbours are counted within 1.32 times the cation's usual distance to its three nearest anions, and their means are over the cations. The mean bond length averages each kind of bond's median. The formation energy is from the elements' crystals and molecules, whose runs had their own cutoff and k-meshes, with no correction. The electrons' responses are plain r²SCAN's. The spectrum is of independent electrons on a finer mesh, with the empty bands raised by HSE06's shift. Tauc's line is fitted where α is 30,000 to 200,000 per cm, and no gap is given where it ends well below the cells' lowest transitions. The index is at 633 nm, from ε∞ in a finite field, with that spectrum's dispersion.", "check_against_measurements": {"summary": "Against measurements on dense films and bulk glasses of oxides and oxynitrides, this method's mean error, and its root-mean-square error in a change, were: density 1% low and 5% (45 cases); Young's modulus 18% low and 21% (29 cases); index 1% high and 3% (34 cases); dielectric constant κ 3% low and 37% (76 cases); Tauc gap 13% low and 23% (31 cases, and 1 with no value). Over amorphous materials of all sorts, they were 1% high and 2% for 50 bond lengths, and 1% high and 13% for 53 coordination numbers. No formation energy or thermal conductivity was compared.", "properties": {"density": {"bar": "met", "least_change_taken_as_resolved": "12%"}, "Young's modulus": {"bar": "missed, with an error in a change of 21% (23% among films), against a bar of 11% and 64% for predicting no change", "least_change_taken_as_resolved": "26%"}, "refractive index": {"bar": "missed, with an error in a change of 4.1% among films, against a bar of 3.5% and 19% for predicting no change", "least_change_taken_as_resolved": "7%"}, "dielectric constant κ": {"bar": "missed, with an error in a change of 37% (45% among films), against a bar of 15% and 90% for predicting no change", "least_change_taken_as_resolved": "57%"}, "Tauc gap": {"bar": "missed, with an error in a change of 23%, against a bar of 9% and 39% for predicting no change", "least_change_taken_as_resolved": "26%"}, "mean bond length": {"bar": "missed, with an error in a change of 2.7% among films, against a bar of 2% and 22% for predicting no change", "least_change_taken_as_resolved": "4%"}, "mean coordination number": {"bar": "missed, with an error in a change of 13% (15% among films), against a bar of 10% and 69% for predicting no change", "least_change_taken_as_resolved": "17%"}}}, "atoms_in_the_cell": {"Hf": 10, "Nb": 20, "O": 70}, "density_g_per_cm3": 6.001, "youngs_modulus_gpa": 106.392, "mean_coordination": 5.967, "mean_bond_length_angstrom": 2.019, "formation_energy_ev_per_atom": -3.108, "static_dielectric_constant": 19.824, "refractive_index": 2.184, "tauc_gap_ev": 4.32, "bulk_modulus_gpa": 90.753, "shear_modulus_gpa": 40.775, "electronic_dielectric_constant": 4.553, "hse06_gap_between_levels_at_gamma_ev": 4.347, "failures": [], "structure_from_the_learned_potential": {"cubic_cell_side_angstrom": 10.976, "positions_angstrom": {"Hf": [[6.237, 9.6, 7.863], [0.961, 4.424, 6.28], [10.553, 6.124, 8.842], [7.268, 4.246, 3.727], [10.965, 0.736, 9.38], [7.696, 7.139, 1.904], [10.289, 2.588, 4.071], [4.587, 4.88, 2.389], [8.344, 9.816, 10.559], [2.717, 6.92, 6.498]], "Nb": [[9.624, 9.217, 7.093], [4.64, 1.643, 2.393], [10.969, 7.854, 1.281], [5.136, 0.85, 10.079], [10.212, 6.53, 4.265], [2.678, 5.745, 10.54], [6.881, 6.816, 9.222], [10.538, 4.764, 0.808], [6.904, 10.247, 3.307], [4.923, 8.145, 4.42], [8.716, 3.414, 7.196], [2.678, 9.205, 9.133], [2.219, 6.845, 3.271], [1.367, 0.715, 5.835], [3.323, 3.072, 7.879], [8.321, 2.439, 10.274], [1.796, 2.516, 1.352], [5.408, 4.878, 6.384], [4.627, 0.259, 5.667], [10.58, 9.802, 3.65]], "O": [[7.483, 9.192, 1.293], [8.862, 3.597, 0.626], [1.302, 6.155, 5.157], [6.734, 8.156, 3.645], [7.517, 3.196, 8.642], [7.806, 8.548, 9.052], [9.522, 7.994, 2.751], [0.26, 9.785, 1.94], [9.619, 7.491, 5.661], [3.9, 2.067, 9.382], [1.118, 2.603, 5.292], [5.003, 9.326, 6.111], [2.943, 7.549, 9.901], [10.15, 4.643, 7.325], [9.356, 6.279, 0.904], [1.279, 10.099, 9.862], [4.742, 6.773, 6.004], [6.712, 10.732, 9.585], [5.084, 3.182, 7.022], [1.966, 7.737, 1.613], [0.123, 3.143, 2.183], [0.574, 8.11, 3.918], [9.977, 8.707, 10.941], [8.473, 2.737, 3.449], [1.618, 4.447, 0.639], [8.546, 5.844, 3.555], [5.522, 0.519, 7.267], [6.766, 6.818, 0.057], [4.225, 10.256, 9.159], [0.194, 0.674, 4.027], [4.357, 0.497, 0.683], [5.814, 3.162, 2.547], [7.431, 4.259, 5.919], [1.499, 3.211, 7.844], [9.583, 10.421, 8.585], [2.714, 5.048, 3.197], [4.284, 6.973, 3.006], [2.705, 10.609, 5.234], [4.787, 9.837, 3.63], [6.52, 5.547, 2.262], [3.705, 3.159, 1.397], [9.165, 0.745, 10.805], [10.497, 7.98, 8.134], [0.604, 6.557, 10.708], [4.495, 1.602, 4.234], [6.538, 0.151, 4.861], [9.375, 2.191, 6.016], [2.575, 1.27, 2.453], [9.721, 2.257, 8.804], [6.059, 5.487, 8.023], [4.124, 5.759, 0.634], [1.138, 1.689, 10.843], [2.376, 8.678, 7.403], [8.548, 6.027, 8.835], [8.797, 10.377, 3.558], [6.524, 2.046, 10.742], [5.383, 4.723, 4.449], [3.23, 4.77, 6.529], [3.308, 4.66, 9.243], [5.447, 7.921, 8.505], [10.815, 10.01, 5.809], [2.928, 7.986, 4.741], [7.829, 9.355, 6.62], [3.157, 1.527, 6.625], [0.321, 6.056, 2.457], [10.607, 4.41, 10.011], [0.912, 0.6, 7.618], [10.441, 4.543, 4.739], [1.307, 5.998, 7.745], [6.325, 0.629, 2.21]]}}, "structure_relaxed_by_dft": {"cubic_cell_side_angstrom": 10.964, "positions_angstrom": {"Hf": [[6.24, 9.586, 7.83], [0.975, 4.415, 6.266], [10.542, 6.113, 8.823], [7.26, 4.24, 3.719], [10.951, 0.754, 9.369], [7.686, 7.137, 1.908], [10.285, 2.576, 4.066], [4.587, 4.872, 2.386], [8.324, 9.805, 10.542], [2.718, 6.921, 6.495]], "Nb": [[9.62, 9.2, 7.098], [4.642, 1.636, 2.39], [10.953, 7.849, 1.282], [5.115, 0.83, 10.057], [10.209, 6.508, 4.264], [2.668, 5.747, 10.528], [6.869, 6.808, 9.213], [10.521, 4.756, 0.807], [6.901, 10.232, 3.315], [4.914, 8.137, 4.421], [8.716, 3.41, 7.2], [2.643, 9.205, 9.119], [2.228, 6.823, 3.263], [1.368, 0.704, 5.824], [3.318, 3.081, 7.881], [8.295, 2.446, 10.27], [1.801, 2.521, 1.356], [5.417, 4.865, 6.369], [4.612, 0.286, 5.677], [10.568, 9.782, 3.647]], "O": [[7.477, 9.19, 1.302], [8.843, 3.604, 0.645], [1.311, 6.153, 5.14], [6.727, 8.131, 3.657], [7.494, 3.198, 8.638], [7.809, 8.536, 9.027], [9.515, 7.995, 2.76], [0.274, 9.788, 1.941], [9.633, 7.467, 5.677], [3.878, 2.063, 9.379], [1.129, 2.594, 5.289], [4.992, 9.325, 6.106], [2.921, 7.551, 9.882], [10.143, 4.649, 7.303], [9.343, 6.284, 0.906], [1.24, 10.086, 9.861], [4.743, 6.768, 5.996], [6.7, 10.71, 9.57], [5.069, 3.167, 6.996], [1.97, 7.711, 1.599], [0.127, 3.143, 2.188], [0.588, 8.091, 3.893], [9.959, 8.698, 10.937], [8.47, 2.733, 3.451], [1.614, 4.443, 0.641], [8.544, 5.837, 3.546], [5.519, 0.531, 7.285], [6.762, 6.837, 0.061], [4.203, 10.236, 9.143], [0.203, 0.676, 4.022], [4.364, 0.481, 0.689], [5.815, 3.165, 2.548], [7.421, 4.259, 5.905], [1.488, 3.203, 7.837], [9.568, 10.421, 8.568], [2.701, 5.015, 3.191], [4.27, 6.962, 2.997], [2.714, 10.592, 5.218], [4.785, 9.823, 3.61], [6.515, 5.544, 2.249], [3.709, 3.148, 1.387], [9.152, 0.745, 10.788], [10.503, 7.988, 8.164], [0.589, 6.548, 10.699], [4.519, 1.613, 4.248], [6.541, 0.139, 4.876], [9.378, 2.19, 6.019], [2.587, 1.274, 2.465], [9.696, 2.273, 8.792], [6.034, 5.476, 8.017], [4.11, 5.756, 0.632], [1.133, 1.708, 10.828], [2.352, 8.683, 7.382], [8.537, 6.019, 8.811], [8.79, 10.372, 3.568], [6.504, 2.031, 10.724], [5.371, 4.744, 4.43], [3.219, 4.768, 6.521], [3.31, 4.664, 9.226], [5.441, 7.913, 8.493], [10.809, 9.989, 5.797], [2.927, 7.985, 4.734], [7.827, 9.321, 6.592], [3.151, 1.514, 6.625], [0.318, 6.042, 2.453], [10.6, 4.393, 9.995], [0.912, 0.602, 7.617], [10.445, 4.533, 4.731], [1.305, 6.0, 7.728], [6.335, 0.647, 2.234]]}}, "run_times": ["melt and quench on the learned potential PET-MAD-S 1.6 (with VASP's single points, to correct its pressure), 6 runs (97 to 100 atoms): 6,517 to 10,797 s each on 4 vCPUs (AMD EPYC).", "r²SCAN+rVV10 relaxation in VASP, 6 runs (97 to 100 atoms): 353 to 1,200 s each on 16 vCPUs (AMD EPYC, Intel Xeon).", "r²SCAN response to a field in VASP, 4 runs (100 atoms): 1,561 to 3,611 s each on 16 vCPUs (AMD EPYC, Intel Xeon).", "r²SCAN+rVV10 force constants in VASP, 4 runs (100 atoms): 622 to 2,183 s each on 16 vCPUs (AMD EPYC, Intel Xeon).", "r²SCAN+rVV10 elastic constants in VASP, 6 runs (97 to 100 atoms): 813 to 1,777 s each on 16 vCPUs (AMD EPYC, Intel Xeon).", "HSE06 levels in VASP, 4 runs (100 atoms): 175 to 319 s each on 16 vCPUs (AMD EPYC, Intel Xeon).", "r²SCAN optical spectrum in VASP, 4 runs (100 atoms): 702 to 1,197 s each on 16 vCPUs (AMD EPYC, Intel Xeon).", "r²SCAN response to a field in VASP (again, by damped steps, as the Born charges had missed their sum rule) (100 atoms): 8,278 s on 16 vCPUs (AMD EPYC)."]}